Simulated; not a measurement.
{"formula": "Sr10MnRu4O20", "space_group": "I4/mmm", "property": "Bader charges", "method": {"name": "r²SCAN+U (U = 1.7 eV on Mn), with Bader's analysis of the density", "program": "our DFT code", "known_error": "In our tests on over 100 crystals, our DFT code's and VASP's mean charges of an element differed by 0.01 e in the median, and by about 0.3 e at most, in perchlorates, where our DFT code's match a calculation with all the electrons."}, "notes": ["Sites are numbered by element in the order of the structure's list, and are given only where an element's atoms differ by 0.05 e or more.", "A range is over the atoms of one site, which the magnetic order or its distortion makes unlike.", "A Bader charge is not an oxidation state: in a salt it's usually smaller, and in an alloy it also counts how the atoms share the space.", "Our own script averages the atoms' charges, and gives any maximum of the density on a bond between two like atoms of a non-metal or metalloid to those atoms.", "Electrons between the atoms, as in an electride, count as an atom's unless the density has a maximum there.", "The remaining notes are on the crystal's structure and ground state.", "r²SCAN+U can choose the wrong magnetic order, or give one to a crystal that really has none."], "caution": "The crystal's structure or ground state is in some doubt; see the notes after the results.", "values": {"mean_charges_e": {"Sr": 1.6, "Mn": 1.94, "Ru": 1.84, "O": -1.26}, "charges_of_unlike_sites_e": {"Ru1": {"from": 1.79, "to": 1.86}, "Ru2": {"from": 1.81, "to": 1.89}, "O1": -1.27, "O2": -1.36, "O3": -1.34, "O4": -1.34, "O5": -1.35, "O6": -1.31, "O7": -1.16, "O8": -1.17}, "mean_basin_volumes_Å3": {"Sr": 16.2, "Mn": 6.8, "Ru": 10.1, "O": 13.3}}, "structure": {"cell": {"a": 3.876, "c": 63.222}, "sites": [["Sr", "4e", 0, 0, 0.069], ["Sr", "4e", 0, 0, 0.1285], ["Sr", "4e", 0, 0, 0.2708], ["Sr", "4e", 0, 0, 0.3298], ["Sr", "4e", 0, 0, 0.4726], ["Mn", "2a", 0, 0, 0], ["Ru", "4e", 0, 0, 0.1997], ["Ru", "4e", 0, 0, 0.401], ["O", "4c", 0, 0.5, 0], ["O", "4e", 0, 0, 0.0308], ["O", "4e", 0, 0, 0.1672], ["O", "4e", 0, 0, 0.2323], ["O", "4e", 0, 0, 0.3683], ["O", "4e", 0, 0, 0.433], ["O", "8g", 0, 0.5, 0.0992], ["O", "8g", 0, 0.5, 0.1997]], "relaxed_in": "r²SCAN+U (U = 1.7 eV on Mn)", "starting_structure": "a calculated one from the Materials Project"}, "ground_state": {"method": "r²SCAN+U", "program": "our DFT code", "energy_above_hull_meV_per_atom": 6, "magnetic_order": "ferrimagnetic", "kind_of_order_is_decided_in_this_method": false}, "notes_on_the_results": {"notes": ["The remaining notes are on the crystal's structure and ground state.", "The magnetic order is undecided, since the lowest states are too close to rank with confidence.", "In its magnetic order, a distortion strains the crystal by up to 0.5% and shifts atoms by up to 0.03 Å, which is averaged out in the structure that is given.", "The crystal comes out as a metal with its U, which suits insulators: a U favours moments, and an order of charges or orbitals that would open a gap can be missed.", "The ground state leaves out spin–orbit coupling, which is strong on Ru, and can change or remove the moments, and with them the order and any gap."]}, "run_times": {"this_property": ["Our DFT code, r²SCAN+U single point with Bader charges (140 atoms, 75 k-points, spin-polarised): 65 min on 32 vCPUs (Intel Xeon)."]}}